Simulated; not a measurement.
{"formula": "TmPd2Sn", "space_group": "Fm-3m", "property": "Mössbauer parameters", "of": {"nucleus": "119Sn"}, "method": {"name": "r²SCAN", "program": "our DFT code", "known_error": "In our tests its isomer shifts missed 27 measured ones by 0.12 mm/s on average, and its splittings were typically a quarter off, and too large for tin(II)."}, "notes": ["The parameters are for atoms at rest. Velocities are for the γ ray of 23.87 keV.", "The isomer shift is against CaSnO₃ or SnO₂, from the density at the nucleus by a straight line that is fitted to the measured shifts of 27 sites. How well it ranks similar crystals hasn't been tested. Any hyperfine field from the 4f moments of Tm is left out.", "The values leave out spin–orbit coupling.", "The remaining notes are on the crystal's structure and ground state.", "Tm is calculated as trivalent, with its 4f electrons held in the core, so their moment and levels are left out. Its PAW file is pslibrary's, regenerated with an added f projector that was set by agreement with VASP.", "The ground state's values with spin–orbit coupling are our DFT code's without it, plus the changes that VASP finds in r²SCAN, since our DFT code can't add it with our PAW files that hold 4f electrons in the core."], "values": {"sites": {"Sn": {"isomer_shift_mm_per_s": 1.51, "quadrupole_splitting_mm_per_s": 0}}}, "structure": {"cell": {"a": 6.681}, "sites": [["Tm", "4a", 0, 0, 0], ["Pd", "8c", 0.25, 0.25, 0.25], ["Sn", "4b", 0.5, 0.5, 0.5]], "relaxed_in": "r²SCAN", "starting_structure": "a measured one from the Crystallography Open Database"}, "ground_state": {"method": "r²SCAN", "program": "our DFT code", "energy_above_hull_meV_per_atom": 0, "magnetic_order_without_4f_moments": "none"}, "notes_on_the_results": {"notes": ["By Löwdin's projections, Sn's valence shell holds 1.30 s and 3.03 p electrons. These counts move charge from anions to cations, so they compare only between sites with like neighbours, and to about 0.03 electron. In a few test crystals an s electron was worth about +3.6 mm/s of shift, and a p electron −0.4."]}, "run_times": {"this_property": ["Our DFT code, r²SCAN single point with electric field gradients, 2 runs (4 atoms): 9 s (17×17×17 k-mesh) and 23 s (24×24×24 k-mesh) on 4 vCPUs (AMD EPYC).", "Our DFT code, r²SCAN single point (4 atoms, 14×14×14 k-mesh): 11 s on 4 vCPUs (AMD EPYC).", "Together these used 2.9 vCPU-minutes."]}}